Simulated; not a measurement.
{"formula": "ZrNi2Rh", "space_group": "P4/mmm", "property": "phonon-limited electrical resistivity", "method": {"name": "An attempt at harmonic phonons and their coupling to the electrons by linear response in r²SCAN, without spin–orbit coupling, and then at the Boltzmann equation, whose result our own script scales to the converged plasma energy", "program": "dft", "known_error": "In our tests it gave 0.35 to 1.6 times the measured resistivities of 37 compounds, and typically 0.85 times."}, "notes": ["Its metals are perfectly ordered here, and a real alloy of them may not be. The resistivity is the ordered model's. Scattering by disorder is left out, and can far outweigh the phonons', so the disordered alloy's may be many times higher."], "caution": "Some of these results are doubtful; see the notes after them.", "values": {"resistivity_300K_microohm_cm": null}, "structure": {"cell": {"a": 3.771, "c": 3.851}, "sites": [["Zr", "1a", 0, 0, 0], ["Ni", "2e", 0, 0.5, 0.5], ["Rh", "1c", 0.5, 0.5, 0]], "relaxed_in": "r²SCAN", "starting_structure": "a calculated one from the Alexandria database"}, "ground_state": {"method": "r²SCAN", "program": "dft", "energy_above_hull_meV_per_atom": 0, "magnetic_order": "ferromagnetic"}, "notes_on_the_results": {"notes": ["No value is given. The ground state has moments, which a run in PBEsol didn't keep, and this calculation is of the crystal without them.", "The run's numbers follow all the same. They may be far off.", "The DFT code relaxed the crystal again in r²SCAN, where its volume is 0.4% smaller. Linear response gave its harmonic phonons and their coupling to the electrons, on a mesh that stands for a supercell 11 Å wide. The electrons' smearing of 0.4 eV, with which the phonons were calculated, can hide a weak charge-density wave. For the sums over the Fermi surface, the phonons and their coupling were interpolated onto a much denser mesh.", "By the Boltzmann equation, phonons give a perfect crystal 20.2 μΩ cm at 300 K, as the inverse of its mean conductivity. It is 22.2 in the plane of a and b, and 17.1 along c.", "Carriers, in r²SCAN: a plasma energy of 4.04 eV, 1.16 states per eV per atom at the Fermi level, and a root mean square speed of 0.27 × 10⁶ m/s. The plasma energy is a root mean square over directions. It is 3.85 in the plane of a and b, and 4.39 along c. The density of states is averaged over much less than 0.1 eV, and a mean over that range differs from it.", "Scattering: λ = 0.25, and λ_tr = 0.35 with each collision counted by how much it turns the current. Half of λ_tr comes from phonons under 19.6 meV. The lifetime, by Drude's formula, is 14.8 fs.", "In μΩ cm, the resistivity is 1207 λ_tr over the square of the plasma energy in eV, times 0.95 for how fully 300 K excites the phonons, and times 0.81 for the rest: the current favours the states that scatter least, and the bands change within kT of the Fermi level. With only the temperature and the phonons' excitation changed, as in Ziman's formula, it rises by 0.367% per K at 300 K, and falls to 2.81 μΩ cm at 77 K, where that formula errs high. Half of the resistivity at 77 K comes from phonons under 17.7 meV.", "The mean free path, weighted by the current, is 7.86 nm. A square wire 8 nm wide along c, the best of three directions at right angles, would have 22.3 μΩ cm, if its walls scatter every electron diffusely. Wires in other directions may differ: in our two tests on cubic metals, they gave up to 7% more in NiAl, and about twice as much in ReO₃.", "By Drude's formula, the resistivity is scaled from the plasma energy on the Fermi surface's mesh to the converged one. The mean free path isn't scaled, and its change with the mesh isn't given. With an eighth of the points on the mesh for the Fermi surface, the resistivity comes out within 1%, and the wire's differs by under 1%. The full mesh's density of states is within 3% of the converged one. The phonons' own mesh wasn't refined. The phonons were calculated directly at none of the wavevectors that would double the primitive cell, so an instability there could be missed.", "The Fermi level lies on a narrow peak, where the density of states is 32% above its mean over about 0.2 eV either way. The smeared phonons don't feel that peak, and scattering would wash it out, so λ may be too high. Spin fluctuations are left out, and if they are strong here they would add to the resistivity.", "The remaining notes are on the crystal's structure and ground state.", "DFT often gives a metal weak moments that the real one lacks, so this one's may not be real."]}, "run_times": {"this_property": ["r²SCAN single point (4 atoms, 150 k-points): 4 s on 4 vCPUs (Intel Xeon).", "r²SCAN relaxation (4 atoms, 686 k-points, 6 steps): 12 s on 4 vCPUs (Intel Xeon).", "r²SCAN relaxation (4 atoms, 3,920 k-points, 4 steps): 13 s on 16 vCPUs (Intel Xeon).", "r²SCAN DFPT electron–phonon coupling with its ground state, Boltzmann resistivity and Eliashberg equations (4 atoms, 9×9×9 k-mesh, 3×3×3 q-mesh, 22×22×22 fine k- and q-mesh): 20 min on 16 vCPUs (Intel Xeon).", "Together these used 5.5 vCPU-hours."]}}